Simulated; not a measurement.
{"formula": "Pd3Ag2Ga8", "space_group": "P2/m", "property": "relaxed structure and formation energy", "method": {"name": "r²SCAN", "program": "dft", "known_error": "On alloys and other crystals with few anions or none in our tests, it missed measured formation enthalpies by 0.05 eV per atom and volumes by 1.5% on average. Its competing phases and elements may have used any of our builds. Put on one zero, their energies agreed within 0.13 meV per atom in nine of ten, but about one magnetic run in fifty ended in another state."}, "notes": ["A learned potential took the relaxation's first steps, and DFT finished it. No distortion of lower symmetry was looked for, except any that an order of spins or orbitals brings, so the crystal may be unstable against one.", "The hull is built from a list of measured and predicted phases of these elements, in the same method. Most of those were relaxed by a learned potential and then loosely by DFT, which in a few left the potential's cell as it was.", "In our tests the cohesive energies of 22 transition metals missed by 0.4 eV per atom on average, and a compound carries its elements' errors in proportion.", "The states at the Fermi level are averaged over about 0.1 eV.", "A label such as Pd1 counts that element's sites, in the structure's order.", "The formation energy is relative to fcc Pd (ferromagnetic in r²SCAN, unlike the real metal; the moments lower that metal by about 10 meV per Pd atom), fcc Ag and α-Ga.", "Our list of phases has no other structure of this formula, so none was compared."], "values": {"formation_energy_eV_per_atom": -0.244, "energy_above_hull_meV_per_atom": 80, "cohesive_energy_eV_per_atom": 3.38, "band_gap_eV": 0.0, "states_at_fermi_level_per_eV_per_atom": 0.3, "unenhanced_sommerfeld_coefficient_mJ_per_K2_per_mol_of_atoms": 0.7, "density_g_per_cm3": 8.1, "volume_Å3_per_atom": 17.23, "magnetic_order": "none", "dimensions_of_bonding": 3, "is_polar": false, "nearest_neighbours_Å": {"Pd–Ga": 2.53, "Ag–Ga": 2.57, "Ga–Ga": 2.58}, "neighbours": {"Pd1": "8 Ga (2 at 2.62, 4 at 2.66 and 2 at 2.82 Å), 4 Pd at 3.00 Å and 2 Ag at 3.11 Å", "Pd2": "8 Ga at 2.53 to 2.74 Å and 2 Pd at 3.00 Å", "Ag": "8 Ga at 2.57 to 2.95 Å, 1 Pd at 3.11 Å and 1 Ag at 3.27 Å", "Ga1": "3 Pd (2 at 2.57 and 1 at 2.62 Å), 2 Ag at 2.57 and 2.73 Å and 5 Ga (2 at 2.76, 1 at 2.91 and 2 at 3.12 Å)", "Ga2": "6 Ga (1 at 2.58 and 5 at 2.91 to 3.15 Å), 3 Pd (2 at 2.60 and 1 at 2.82 Å) and 2 Ag at 2.80 and 2.95 Å", "Ga3": "4 Pd (1 at 2.57, 2 at 2.66 and 1 at 2.72 Å), 2 Ag at 2.62 Å and 6 Ga (2 at 3.12, 3 at 3.15 and 1 at 3.19 Å)", "Ga4": "2 Pd at 2.53 and 2.74 Å, 2 Ag at 2.72 Å and 6 Ga at 2.76 to 3.15 Å"}, "lowest_mixture_of_other_formulas": [{"formula": "Pd3Ga7", "space_group": "Im-3m", "share_of_atoms": 0.769, "formation_energy_eV_per_atom": -0.418, "structure_is_from": "the Materials Project"}, {"formula": "Ag3Ga", "space_group": "R3", "share_of_atoms": 0.205, "formation_energy_eV_per_atom": -0.014, "structure_is_by_analogy": true}, {"formula": "Ga", "share_of_atoms": 0.026}], "energy_above_that_mixture_meV_per_atom": 80}, "structure": {"cell": {"a": 7.447, "b": 4.259, "c": 7.626, "beta": 112.14}, "sites": [["Pd", "1a", 0, 0, 0], ["Pd", "2n", 0.2774, 0.5, 0.2207], ["Ag", "2m", 0.1887, 0, 0.6997], ["Ga", "2m", 0.1976, 0, 0.3657], ["Ga", "2m", 0.4072, 0, 0.1123], ["Ga", "2n", 0.1109, 0.5, 0.8577], ["Ga", "2n", 0.3588, 0.5, 0.6026]], "relaxed_in": "r²SCAN", "before_relaxation": {"source": "a calculated one from the Alexandria database", "space_group": "P2/m", "cell": {"a": 7.537, "b": 4.316, "c": 7.76, "beta": 112.42}, "sites": [["Pd", "1a", 0, 0, 0], ["Pd", "2n", 0.2737, 0.5, 0.2197], ["Ag", "2m", 0.1934, 0, 0.7013], ["Ga", "2m", 0.1942, 0, 0.3654], ["Ga", "2m", 0.4062, 0, 0.1133], ["Ga", "2n", 0.1104, 0.5, 0.8564], ["Ga", "2n", 0.3618, 0.5, 0.6025]]}}, "notes_on_the_results": {"notes": ["No lower state came from starting with parallel spins."]}, "run_times": {"relaxation_and_ground_state": ["The learned potential PET-MAD, first guess at the structure, which DFT may not use (13 atoms): 10 s on 4 vCPUs (AMD EPYC).", "r²SCAN single point, 2 runs (13 atoms): 28 s (48 k-points, spin-polarised) and 32 s (144 k-points, light settings) on 4 vCPUs (Intel Xeon).", "r²SCAN single point, 3 runs (13 atoms): from 11 s (384 k-points) to 15 s (144 k-points, spin-polarised, light settings) on 16 vCPUs, summing to 38 s.", "r²SCAN relaxation, 2 runs (13 atoms, 5 steps): 19 s (180 k-points) and 37 s (384 k-points) on 16 vCPUs (Intel Xeon).", "r²SCAN single point with band energies (13 atoms, 200 k-points, bands at 295 k-points): 22 s on 16 vCPUs (AMD EPYC).", "Together these used 36 vCPU-minutes."]}}